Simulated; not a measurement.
{"formula": "BaBr2·2H2O", "space_group": "C2/c", "property": "dielectric response", "method": {"name": "r²SCAN perturbation theory, at 0 K", "program": "dft"}, "notes": ["Harmonic stretches of bonds to H lie several per cent above the real ones.", "Any group that turns in the real crystal, and would add to the static permittivity, is held here in one orientation.", "The indices and the reflectance, at normal incidence, hold well below the gap and above the vibrations, and the polarisability is by Clausius and Mossotti's relation. A single permittivity is a mean over directions, and the single index and the reflectance follow from the mean electronic permittivity. The principal indices are listed lowest first, and the birefringence is their spread.", "Tensors have x along a and y in the plane of a and b, and a Born tensor is that of the atom at its site's listed position, with a row for each direction of the field. An element's sites are numbered in the structure's order.", "The listed frequencies are harmonic, at Γ and transverse, with each degenerate set given once. Stability away from Γ wasn't calculated.", "The remaining notes are on the crystal's structure and ground state.", "The gap in r²SCAN is typically 20 to 30% too narrow, by our tests."], "structure": {"cell": {"a": 10.496, "b": 7.165, "c": 8.381, "beta": 113.53}, "sites": [["Ba", "4e", 0, 0.1023, 0.25], ["O", "8f", 0.0073, 0.2387, 0.9408], ["H", "8f", 0.073, 0.3136, 0.6306], ["H", "8f", 0.0869, 0.3154, 0.95], ["Br", "8f", 0.2172, 0.4758, 0.3519]], "relaxed_in": "r²SCAN", "starting_structure": "a calculated one from the Materials Project"}, "values": {"static_permittivity": 8.56, "electronic_permittivity": 3.01, "ionic_permittivity": 5.55, "refractive_index": 1.73, "principal_refractive_indices": [1.72, 1.733, 1.751], "birefringence": 0.031, "reflectance_below_the_gap": 0.072, "electronic_polarisability_Å3_per_formula_unit": 13.8, "static_permittivity_tensor": [[8.4, 0, -0.87], [0, 6.94, 0], [-0.87, 0, 10.3]], "electronic_permittivity_tensor": [[3.05, 0, 0.04], [0, 3.0, 0], [0.04, 0, 2.97]], "born_charges_e": [{"site": "Ba", "mean": 2.69, "tensor": [[2.68, 0, -0.02], [0, 2.62, 0], [-0.03, 0, 2.76]]}, {"site": "O", "mean": -1.26, "tensor": [[-1.32, -0.11, -0.01], [-0.08, -1.21, 0.13], [-0.01, 0.17, -1.27]]}, {"site": "H1", "mean": 0.58, "tensor": [[0.53, 0.09, 0.15], [0.16, 0.56, 0.28], [0.21, 0.27, 0.65]]}, {"site": "H2", "mean": 0.58, "tensor": [[0.74, 0.29, -0.08], [0.33, 0.56, -0.08], [-0.13, -0.11, 0.43]]}, {"site": "Br", "mean": -1.24, "tensor": [[-1.3, -0.02, -0.05], [-0.04, -1.23, 0.08], [-0.06, 0.08, -1.19]]}], "infrared_active_frequencies_cm-1": [62, 72, 72, 87, 89, 92, 155, 185, 201, 202, 237, 270, 450, 477, 581, 594, 670, 718, 1601, 1615, 3501, 3520, 3538, 3560], "permittivity_that_each_adds": [2.04, 1.23, 0.03, 0.53, 0.31, 0.67, 0.23, 0.01, 0.05, 0.03, 0.0, 0.0, 0.0, 0.08, 0.24, 0.0, 0.01, 0.01, 0.01, 0.02, 0.01, 0.01, 0.0, 0.02], "other_optical_frequencies_cm-1": [48, 52, 64, 65, 84, 84, 86, 87, 98, 157, 178, 189, 200, 241, 266, 440, 474, 572, 638, 656, 737, 1612, 1623, 3504, 3519, 3539, 3557], "highest_polar_longitudinal_frequency_cm-1": 3591}, "measured": ["Measured: refractive index 1.7266 (monoclinic).", "Measured: static permittivity 10.95 (291 K, at 63 MHz, powder value converted to compact solid, high-frequency powder measurement)."], "ground_state": {"method": "r²SCAN", "program": "dft", "energy_above_hull_meV_per_atom": 0, "magnetic_order": "none"}, "notes_on_the_results": {"notes": ["Of the 5.55 that the ions add to the mean permittivity, 2.04 comes from the vibration at 62 cm⁻¹ (kinetic energy 52% Br and 40% Ba), 1.23 from that at 72 cm⁻¹ (49% Br and 44% Ba) and 0.67 from that at 92 cm⁻¹ (70% Br and 29% Ba). The polar vibrations' mean frequency, weighted by what each adds and taken over inverse squares, is 75 cm⁻¹.", "The lowest optical vibration's kinetic energy is 79% Ba and 20% Br, and the highest one's 93% H.", "The structure's symmetry forbids piezoelectricity."], "on_the_method": {"known_error": "In our tests against measurements, in r²SCAN, electronic permittivities of main-group and closed-shell compounds were typically 4% too high (65 crystals), and static ones under 20 were 4% off (85, mostly measured at room temperature), but no tested crystal was molecular or hydrogen-bonded."}}, "run_times": {"this_property": ["r²SCAN DFPT Γ-point phonons, permittivity and Born charges with their ground state (18 atoms, 45 k-points, further k-points of its own for the field's response): 30 s on 16 vCPUs (Intel Xeon)."]}}